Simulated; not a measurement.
{"material": "amorphous Sn₄₂Ga₃₈Zn₂₀ oxide", "nominal_atomic_percent": {"Ga": 14.56, "O": 61.69, "Sn": 16.09, "Zn": 7.66}, "how_its_cells_were_made": "The learned potential PET-MAD-S 1.6 cooled 6 melts of about 99 atoms (starting temperature 3200 to 3600 K) at 71 to 78 K/ps, with its pressure corrected to DFT's, to 45% of their starting temperature, and then to 300 K in a few ps. VASP, in r²SCAN+rVV10 without spin, then relaxed each glass's atoms and volume at 0 K. Springs kept the hot anions from pairing. So fast a quench leaves more disorder than a real glass has, and the composition may really crystallise or unmix.", "cell": "Number 1 of 6. One cell's values scatter about the glass's.", "atoms_in_the_cell": {"Ga": 14, "O": 61, "Sn": 16, "Zn": 8}, "structure": {"method": "A learned potential's quench, last relaxed in r²SCAN+rVV10 by our DFT code.", "cubic_cell_side_angstrom": 10.537, "positions_angstrom": {"Ga": [[1.42, 3.91, 1.47], [2.75, 6.59, 2.74], [10.35, 8.85, 6.78], [0.56, 0.35, 0.91], [5.76, 9.85, 9.55], [10.13, 5.31, 2.99], [9.2, 5.61, 10.46], [7.26, 4.23, 5.04], [8.04, 1.27, 0.41], [5.14, 1.91, 8.43], [4.72, 4.87, 7.27], [2.97, 9.49, 4.55], [4.46, 4.26, 3.24], [7.83, 8.58, 5.34]], "O": [[6.03, 5.51, 5.99], [1.8, 5.95, 9.07], [8.71, 5.29, 4.33], [9.69, 7.34, 10.05], [0.06, 3.52, 2.69], [9.76, 7.19, 2.73], [3.78, 0.13, 2.01], [8.52, 2.02, 7.8], [1.81, 8.52, 9.02], [4.26, 9.4, 8.56], [6.58, 0.06, 2.71], [3.42, 6.24, 6.01], [7.48, 10.36, 5.25], [5.36, 5.0, 0.62], [7.88, 2.18, 2.03], [6.03, 8.25, 6.3], [7.35, 10.19, 10.52], [6.68, 8.14, 9.08], [6.9, 2.39, 4.94], [4.06, 3.79, 5.0], [3.05, 4.06, 7.42], [5.88, 3.51, 7.91], [0.48, 5.53, 1.03], [9.73, 8.94, 5.01], [2.41, 3.4, 10.53], [8.58, 7.32, 6.57], [0.69, 7.25, 6.83], [1.53, 1.71, 1.83], [8.42, 5.01, 1.48], [1.1, 2.07, 8.46], [1.78, 2.57, 5.02], [6.19, 0.47, 7.88], [1.97, 7.94, 3.72], [9.54, 1.78, 4.82], [3.04, 8.95, 6.41], [2.22, 0.3, 10.28], [9.79, 0.94, 10.3], [0.77, 5.58, 4.52], [0.9, 10.41, 7.13], [2.62, 4.69, 2.68], [4.5, 8.65, 3.75], [6.94, 7.39, 1.29], [1.44, 10.4, 4.02], [4.6, 6.38, 8.46], [9.84, 4.26, 9.33], [4.24, 0.38, 5.01], [4.94, 8.68, 0.49], [7.49, 5.66, 9.29], [9.19, 9.66, 8.03], [4.94, 1.27, 10.13], [0.61, 4.49, 6.85], [4.74, 2.7, 2.14], [4.47, 6.17, 3.32], [7.33, 2.85, 10.2], [0.87, 9.07, 1.23], [8.33, 4.53, 6.67], [3.6, 1.41, 7.55], [6.93, 7.74, 3.91], [2.8, 7.23, 1.02], [6.38, 4.48, 3.3], [9.8, 0.18, 2.56]], "Sn": [[2.55, 10.39, 8.3], [6.76, 3.8, 1.42], [0.2, 8.87, 3.25], [8.05, 1.05, 3.74], [9.85, 5.81, 6.04], [5.13, 7.07, 4.95], [1.37, 4.0, 8.7], [7.94, 3.82, 8.49], [10.07, 0.94, 8.25], [5.76, 6.72, 10.24], [2.17, 4.49, 5.5], [3.41, 1.71, 0.8], [5.92, 8.8, 2.28], [1.1, 7.27, 10.51], [2.66, 7.27, 7.63], [0.6, 1.72, 3.7]], "Zn": [[7.85, 6.48, 2.76], [5.02, 9.88, 6.66], [8.46, 8.77, 9.65], [3.07, 9.22, 0.94], [6.95, 6.9, 7.56], [7.33, 1.26, 6.51], [4.95, 1.02, 3.33], [3.49, 1.98, 5.71]]}}, "density": {"method": "The volume that VASP's r²SCAN+rVV10 gave after the learned potential's quench.", "known_error": "It was 4% from the measured density (root mean square) in 45 oxide glasses and dense films.", "g_per_cm3": 6.21}, "thermal_conductivity": {"method": "Calculated by the harmonic theory of Allen and Feldman, in r²SCAN+rVV10 without spin, by our plane-wave PAW DFT code. That relaxed the cell's atoms again at its volume, to 0.003 eV/Å, and found its force constants by perturbation theory, at 500 eV and Γ. They were interpolated to 4×4×4 wavevectors, with the long-ranged forces of the Born charges. A mode's diffusivity sums its couplings to the others by the heat flux, and we gave that sum's delta function a Gaussian's standard deviation of 1.1 meV, which is four spacings of the lower half of the modes. The modes have Bose–Einstein statistics, and the structure is frozen at every temperature. Anharmonicity, the long free paths of sound waves, any electrons' heat and a film's interfaces are left out.", "known_error": "It usually reads low, and it failed its check on films. For about 55 bulk oxide glasses at room temperature, it gave a median 0.8 of the measured value, and 0.65 to 1.1 for eight in ten. About a quarter of those were measured as diffusivities, which we multiplied by our own heat capacities. For 19 oxide and nitride films the median was 0.8 too, but that range was 0.5 to 1.6, and it predicted the changes between one laboratory's films no better than assuming none. In–Zn and In–Ga–Zn oxides read 0.45 to 0.75, and no oxide of Hf or Zr could be checked. Other temperatures are nearly unchecked, and the cold values can be much lower still, as Si₃N₄'s was at 100 K.", "at_300_k_w_per_m_k": 0.904, "along_x_y_and_z_at_300_k_w_per_m_k": [0.884, 0.969, 0.859], "by_temperature_w_per_m_k": {"100 K": 0.475, "150 K": 0.645, "200 K": 0.763, "250 K": 0.846, "300 K": 0.904, "400 K": 0.976, "500 K": 1.01, "600 K": 1.04}}, "dielectric_response": {"method": "Perturbation theory in r²SCAN+rVV10 by our DFT code, on a shifted 2×2×2 mesh, with the ions' part from the harmonic modes at Γ. One soft mode can dominate that part in a cell.", "known_error": "These weren't themselves checked against measurements. In 356 oxide cells both constants were a median 2% above those of a method in VASP, whose static constant erred by about 25% against measured oxides. That one was 1.6 to 1.8 times too high for five of nine films with much La or Zr, and only 0.4 to 0.6 of the four highest measured constants, those of Nb₂O₅, SrTa₂O₆, LaLuO₃ and a bismuth borate.", "electronic_dielectric_constant": 4.15, "static_dielectric_constant": 14.6, "mean_born_charges_e": {"Ga": 3.08, "O": -2.08, "Sn": 4.12, "Zn": 2.21}}, "run_times": ["r²SCAN+rVV10 relaxation, perturbation theory with a field and Allen–Feldman sums in our DFT code (99 atoms): 513 s on 16 vCPUs (AMD EPYC)."]}